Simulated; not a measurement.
{"formula": "Nd5Sb3", "space_group": "P6_3/mcm", "property": "plasma frequency and Fermi velocity", "method": {"name": "r²SCAN+rVV10", "program": "Our DFT code and BoltzTraP2 26.3.1", "known_error": "In our tests on 28 metals, its plasma frequencies missed the measured ones by 13% in the median and were mostly too high, most of all in the magnets Fe and FeSn, at 1.7 and 2.6 times the measured."}, "notes": ["BoltzTraP2 interpolated the bands from 660 irreducible k-points. The sums over the Fermi surface are at 300 K, without spin–orbit coupling. The plasma frequency is Drude's, unscreened. All electrons are taken to have one mean free path λ, which isn't calculated. Correlations that make electrons heavier are left out.", "The remaining notes are on the crystal's structure and ground state.", "Nd is calculated as trivalent, with its 4f electrons held in the core, so their moment and levels are left out. Its PAW file is pslibrary's, regenerated with an added f projector that was set by agreement with VASP.", "The ground state's values with spin–orbit coupling are our DFT code's without it, plus the changes that VASP finds in r²SCAN, since our DFT code can't add it with our PAW files that hold 4f electrons in the core."], "caution": "The crystal's structure or ground state is in some doubt; see the notes after the results.", "structure": {"cell": {"a": 9.304, "c": 6.471}, "sites": [["Nd", "4d", "1/3", "2/3", 0], ["Nd", "6g", 0.2509, 0, 0.25], ["Sb", "6g", 0.6151, 0, 0.25]], "relaxed_in": "r²SCAN+rVV10", "starting_structure": "a calculated one from the Materials Project"}, "values": {"plasma_frequency_eV": 2.78, "rms_fermi_velocity_1e5_m_per_s": 3.27, "resistivity_times_mean_free_path_1e-16_ohm_m2": 22.4, "lowest_plasma_frequency_eV": 2.12, "highest_plasma_frequency_eV": 3.77, "resistivity_times_mean_free_path_along_best_axis_1e-16_ohm_m2": 12.9, "resistivity_times_mean_free_path_along_worst_axis_1e-16_ohm_m2": 35.3}, "ground_state": {"method": "r²SCAN+rVV10", "program": "our DFT code", "energy_above_hull_meV_per_atom": 0, "magnetic_order_without_4f_moments": "none"}, "notes_on_the_results": {"notes": ["The plasma frequency is 2.12 eV in the ab plane and 3.77 along c, with a root mean square of 2.78. On their own k-mesh, these sums have 0.84 states per eV and atom at the Fermi level.", "The resistivity times λ is 35.3 × 10⁻¹⁶ Ω m² in the ab plane and 12.9 along c, with a harmonic mean of 22.4.", "The remaining notes are on the crystal's structure and ground state.", "Learned potentials relaxed some other structures of this formula and put them higher, and DFT didn't calculate them, so one may still be lower."]}, "run_times": {"this_property": ["Our DFT code, r²SCAN+rVV10 single point with band energies, 9 runs (16 atoms, 150 k-points): from 13 s (bands at 20 k-points) to 68 s (bands at 320 k-points) on 16 vCPUs (AMD EPYC), summing to 6.8 min.", "BoltzTraP2, band interpolation and Boltzmann transport, 5 runs (16 atoms, 10 bands): from 3 s (20 irreducible k-points) to 8 s (660 irreducible k-points) on 4 vCPUs (AMD EPYC), summing to 23 s.", "Together these used 1.9 vCPU-hours."]}}